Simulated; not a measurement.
{"formula": "Lu4Zr3O12", "space_group": "P1", "property": "refractive index and optical absorption", "method": {"name": "r²SCAN by independent particles, moved to HSE06's gap, without excitons, local fields, phonons or spin–orbit coupling", "program": "dft", "known_error": "In our tests on 54 crystals with direct gaps over 1.2 eV, it missed the refractive index measured below the gap by 3% on average, while Abbe numbers were about a quarter too high, and absorption near the edge was often only half the measured."}, "notes": ["r²SCAN puts lutetium's filled 4f level too high, so it may form the valence top here or mix into it, where a real crystal's doesn't.", "Coordinates of k are in the reciprocal axes of the conventional cell.", "The remaining notes are on the crystal's structure and ground state.", "The gap in r²SCAN is typically 20 to 30% too narrow, by our tests."], "values": {"refractive_index_at_long_wavelengths": 2.01, "electronic_permittivity": 4.05, "refractive_index_at_589_nm": 2.04, "refractive_index_at_589_nm_by_polarisation": {"at 56° from b": 2.02, "at 20° from a": 2.05, "at 35° from c": 2.06}, "birefringence_at_long_wavelengths": 0.042, "birefringence_at_589_nm": 0.046, "abbe_number": 46, "onset_of_direct_absorption_at_1_per_μm_eV": 6.07, "onset_above_band_gap_eV": 0.11, "onset_of_direct_absorption_at_10_per_μm_eV": 6.14, "direct_absorption_at_589_nm_per_μm": 0, "efficiency_of_an_ideal_solar_cell_0.5_μm_thick_by_direct_absorption_percent": 0.0}, "structure": {"cell": {"a": 6.299, "b": 6.316, "c": 6.322, "alpha": 99.11, "beta": 99.59, "gamma": 99.36}, "sites": [["Lu", "1a", 0, 0, 0], ["Lu", "1a", 0.0888, 0.5498, 0.2497], ["Lu", "1a", 0.5333, 0.296, 0.175], ["Lu", "1a", 0.7013, 0.8251, 0.469], ["Zr", "1a", 0.2505, 0.079, 0.5486], ["Zr", "1a", 0.3923, 0.6915, 0.8606], ["Zr", "1a", 0.7807, 0.3842, 0.7215], ["O", "1a", 0.0733, 0.5953, 0.9025], ["O", "1a", 0.2138, 0.256, 0.2941], ["O", "1a", 0.3155, 0.7617, 0.5439], ["O", "1a", 0.3357, 0.0068, 0.9358], ["O", "1a", 0.4482, 0.3697, 0.7641], ["O", "1a", 0.4697, 0.6304, 0.1751], ["O", "1a", 0.5707, 0.121, 0.4586], ["O", "1a", 0.7136, 0.7542, 0.8035], ["O", "1a", 0.817, 0.5025, 0.442], ["O", "1a", 0.8163, 0.2732, 0.0268], ["O", "1a", 0.9743, 0.125, 0.6781], ["O", "1a", 0.9806, 0.8698, 0.2945]], "relaxed_in": "r²SCAN", "starting_structure": "a guess, made by putting other elements into another crystal's structure, and relaxing or resizing it with learned potentials"}, "ground_state": {"method": "r²SCAN", "program": "dft", "energy_above_hull_meV_per_atom": 0, "magnetic_order": "none"}, "notes_on_the_results": {"notes": ["Every transition is moved up by 1.30 eV, which makes the least direct gap 6.07 eV, as in HSE06. The band gap in HSE06 is 5.95 eV, and without phonons nothing is absorbed between the two.", "The transition across r²SCAN's least direct gap, at a point near k = (0.3, −0.08, 0.14), is weak: its Kane energy 2|p|²/m is 0.38 eV, as a mean over polarisations. The first transition at that point whose mean Kane energy is 1 eV or more lies 2.18 eV higher. But absorption is strong just above that gap, so the transition across the least direct gap doesn't describe the edge.", "The polarisations' onsets lie close together: their spread, from where one reaches 1 per μm to where all do, is 0.04 eV.", "Up to 13 eV, the mean ε₂, smoothed, has a peak of 6.1 at 10.3 eV.", "The onsets share the error of HSE06's gap. In our tests on crystals other than halides to which it gave 4 to 6 eV, HSE06 missed 14 measured band gaps by 0.4 eV on average, nearly always too narrow, and 28 edges of absorption by as much, either way."]}, "run_times": {"this_property": ["HSE06 single point with band energies (19 atoms, 3×3×3 k-mesh, bands at 9 k-points): 2.0 min on 16 vCPUs (AMD EPYC).", "r²SCAN single point with independent-particle optics, 2 runs (19 atoms, 96 k-points): 38 s (1 k-point for the optics, 70 empty bands) and 7.5 min (89 empty bands) on 16 vCPUs (Intel Xeon).", "Together these used 2.7 vCPU-hours."]}}